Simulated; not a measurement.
{"formula": "Li3Mg5PbBi3", "space_group": "R3m", "property": "band gap", "method": {"name": "HSE06, without phonons or spin–orbit coupling, but for the values that name the coupling", "program": "dft", "known_error": "In our tests on 56 compounds of Tl, Pb or Bi, HSE06 without spin–orbit coupling missed the measured gap by 0.5 eV on average, and was usually too wide."}, "notes": ["The change that spin–orbit coupling makes to the gap is from HSE06 made self-consistent with it.", "The gap with the coupling is the one to compare with measurement.", "In our tests on 16 gaps under 4 eV, HSE06 with the coupling was 0.2 eV narrower than measured on average, and it can be 1 eV narrower in an ionic crystal.", "The remaining notes are on the crystal's structure and ground state.", "The ground state's two gaps alone don't show whether spin–orbit coupling has inverted the bands."], "caution": "Some of these results are doubtful; see the notes after them.", "values": {"band_gap_eV": 0.65, "gap_type": "direct", "valence_top_at": "Γ", "conduction_bottom_at": "Γ", "least_direct_gap_eV": 0.65, "band_gap_with_spin_orbit_eV": 0.15, "least_direct_gap_with_spin_orbit_eV": 0.15}, "structure": {"cell": {"a": 4.785, "c": 46.968}, "sites": [["Li", "3a", 0, 0, 0], ["Li", "3a", 0, 0, 0.25], ["Li", "3a", 0, 0, 0.4999], ["Mg", "3a", 0, 0, 0.1239], ["Mg", "3a", 0, 0, 0.3742], ["Mg", "3a", 0, 0, 0.6248], ["Mg", "3a", 0, 0, 0.7483], ["Mg", "3a", 0, 0, 0.8754], ["Pb", "3a", 0, 0, 0.0618], ["Bi", "3a", 0, 0, 0.3117], ["Bi", "3a", 0, 0, 0.5621], ["Bi", "3a", 0, 0, 0.8128]], "relaxed_in": "r²SCAN+rVV10", "starting_structure": "a calculated one from the Materials Project"}, "ground_state": {"method": "r²SCAN+rVV10", "program": "dft", "energy_above_hull_meV_per_atom": 6, "band_gap_eV": 0.65, "band_gap_with_spin_orbit_eV": 0.18, "magnetic_order": "none"}, "notes_on_the_results": {"notes": ["In so narrow a gap the coupling may have inverted the bands, which this calculation doesn't check."]}, "run_times": {"this_property": ["HSE06 single point with band energies, 3 runs (12 atoms): from 29 s (64 k-points, bands at 2 k-points) to 38 s (25 k-points, bands at 3 k-points) on 16 vCPUs, summing to 1.7 min.", "HSE06+SOC single point with band energies, 3 runs (12 atoms, 49 k-points): from 2.2 min (bands at 1 k-point) to 8.0 min (bands at 3 k-points) on 32 vCPUs (Intel Xeon), summing to 16 min.", "Together these used 8.8 vCPU-hours."]}}